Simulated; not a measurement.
{"formula": "Y2O3", "space_group": "Pnma", "property": "point defect", "of": {"defect": "N on O's site", "site": ["O", "4c", 0.1287, 0.25, 0.7806]}, "method": {"name": "r²SCAN supercell at one k-point, searched from several starting structures in PBEsol, relaxed in VASP, given its energies by single points in our DFT code, corrected for its size, and set against HSE06's band edges", "program": "VASP 6.6.1 for the supercells' structures, with our DFT code for their energies, our DFT code for the band edges and the permittivity, and pydefect 0.10.1 for the correction", "known_error": "Twenty-four acceptors' levels were 0.26 eV from measured ones on average, and mostly too deep; formation energies were 0.5 eV off for Schottky and Frenkel pairs, nearly all in halides, and a like calculation of neutral oxygen vacancies was 0.8 eV off. All those tests but the oxygen vacancies' had VASP's energies for the supercells, and not our DFT code's. The cells weren't relaxed again in our DFT code, which would usually change the energies only slightly. A capture's relaxation and emission peak are more sensitive to that."}, "notes": ["The remaining notes are on the crystal's structure and ground state.", "The gap in r²SCAN is typically 20 to 30% too narrow, by our tests."], "caution": "The crystal's structure or ground state is in some doubt; see the notes after the results.", "structure": {"cell": {"a": 5.975, "b": 3.315, "c": 12.926}, "sites": [["Y", "4c", 0.1822, 0.25, 0.198], ["Y", "4c", 0.2594, 0.25, 0.9492], ["O", "4c", 0.0255, 0.25, 0.3916], ["O", "4c", 0.1287, 0.25, 0.7806], ["O", "4c", 0.3614, 0.25, 0.5631]], "relaxed_in": "r²SCAN", "starting_structure": "a calculated one from the Materials Cloud three-dimensional crystals database, as copied in the data set Massive Atomic Diversity"}, "values": {"host_band_gap_eV": 4.28, "stable_charges": null, "transition_levels": [{"charges": "+3/+2", "above_valence_band_eV": null, "below_conduction_band_eV": null}, {"charges": "+2/+1", "above_valence_band_eV": null, "below_conduction_band_eV": null}, {"charges": "+1/0", "above_valence_band_eV": null, "below_conduction_band_eV": null}, {"charges": "0/-1", "above_valence_band_eV": 2.04, "below_conduction_band_eV": 2.24}], "formation_energy_with_fermi_level_at_valence_band_top_eV": {"+3": null, "+2": null, "+1": null, "0": 2.02, "-1": 4.06}, "formation_energy_with_fermi_level_in_mid_gap_eV": 1.92, "growth_for_these_energies": {"favours_the_defect": "most", "chemical_potentials_from_elements_at_0_K_eV": {"N": -1.03, "O": -4.36}, "in_equilibrium_with": ["N₂ gas at 1000 K and 1 bar", "solid YN from the Materials Project"]}, "unpaired_electrons": {"+3": null, "+2": null, "+1": null, "0": 1, "-1": 0}, "capture_of_a_carrier": {"charge_before": 0, "captures": "electron", "zero_phonon_line_eV": 2.24, "relaxation_energy_eV": null, "mean_phonon_energy_meV": null, "huang_rhys_factor": null, "classical_barrier_to_nonradiative_capture_eV": null, "emission_peak_if_radiative_eV": null, "emission_width_at_300_K_eV": null}}, "ground_state": {"method": "r²SCAN", "program": "our DFT code", "energy_above_hull_meV_per_atom": 101, "magnetic_order": "none"}, "notes_on_the_results": {"notes": ["Charges from +3 to −1 were calculated, in a supercell of 120 atoms whose images lie 11.6 Å apart. There, at one mean-value k-point, away from Γ, VASP relaxed 18 defect structures with PBEsol, and then, with r²SCAN, the best at each charge that the defect held. A relaxation stops, often at its first step in the second functional, once it is predicted to gain under 4 meV more in the first or 8 meV in the second, and that gain is counted. One that runs out of steps may have up to 50 meV left. The size correction (after Kumagai and Oba) uses a static permittivity of 20 to 31 by axis. Of three sites it is on the one that is lowest at a charge of −1, by 0.24 and 0.40 eV in PBEsol. Its other charges were started only there, and on another site its levels may differ.", "Aligned by the mean electrostatic potential, HSE06's valence-band top lies 0.76 eV below r²SCAN's, and its conduction-band bottom 0.21 eV above r²SCAN's, whose gap is 3.30 eV with the supercell's settings. Unless it is said below, a deep level stays put while those edges move, so its depth changes by that edge's shift.", "The formation energies and levels are from single points in our DFT code with r²SCAN, at the same k-point, on the structures that VASP relaxed: the perfect cell's and the defect's at charges of +3, +2, +1, 0 and −1. The elements' energies are our DFT code's too, as the chemical potentials are. The structures, the spins, the orbitals that decide which states count and the relaxation that follows a capture are VASP's. So are r²SCAN's own gap and band edges above.", "At a charge of −1, it has 5 Y at 2.24 to 2.44 Å and 1 O at 2.63 Å, where O had 5 Y at 2.27 to 2.50 Å and 1 O at 2.57 Å. At a charge of 0, with one unpaired electron and 61% of the atoms' spin on one N, it has 5 Y at 2.38 to 2.42 Å and 1 O at 2.39 Å, where O had 5 Y at 2.27 to 2.50 Å and 1 O at 2.57 Å. At a charge of +1, it has 1 O at 1.54 Å and 3 Y at 2.38 Å, where O had 5 Y at 2.27 to 2.50 Å and 1 O at 2.57 Å (of which 2 Y are now 2.55 Å away), and lies 0.4 Å off the site. At a charge of +2, with one unpaired electron and 59% of the atoms' spin on one N, it has 1 O at 1.41 Å and 2 Y at 2.48 Å, where O had 5 Y at 2.27 to 2.50 Å and 1 O at 2.57 Å (of which 3 Y are now 2.55 to 2.59 Å away), and lies 0.4 Å off the site, and one O atom has moved 0.8 Å towards the defect's site. At a charge of +3, with two unpaired electrons and 79% of the atoms' spin on one N and one O, it has 1 O at 1.30 Å and 2 Y at 2.60 Å, where O had 5 Y at 2.27 to 2.50 Å and 1 O at 2.57 Å (of which 3 Y are now 2.61 to 2.64 Å away), and lies 0.3 Å off the site, and one O atom has moved 1.0 Å towards the defect's site.", "At a charge of 0 the defect can capture an electron from the conduction-band bottom, which frees 2.24 eV. The energy that the atoms then give to phonons is too sensitive to the small forces that were left on the initial structure, so it isn't given, and nor is what follows from it. Any error in HSE06's gap passes into these energies.", "N₂ and O₂ are taken as no richer than at 1000 K and 1 bar, and all else is at 0 K. With the Fermi level near enough to the valence-band top, or less than 0.22 eV below the conduction-band bottom, its energy is below zero, so it would form until it had pushed the Fermi level back.", "The charge 0 came out stable by no more than this method's error, so it may not be stable at all. Each charge's spin was chosen at a k-point that splits degenerate levels, and in PBEsol unless another came close there, so a higher one may be the true one. Only the nearest neighbours are listed, so longer bonds may be left out. HSE06 often makes so wide a gap too narrow, by a few tenths of an eV or, in the widest, by over 2 eV, so levels may lie further from one edge or both than is given, and one just inside the true gap may be missed. The edges' error also passes into the formation energies of charged states, and of those with a shallow or localised carrier.", "With two or more holes, this defect may have a lower structure than the search found, since the atoms around it can then bond or move in more ways than were tried. So the values that this is likeliest to change aren't given, and the others are for the structures that were found.", "The remaining notes are on the crystal's structure and ground state.", "The crystal lies 101 meV per atom above another structure of this formula, a measured one (COD 1513300) in space group Ia-3."]}, "run_times": {"this_property": ["Our DFT code, r²SCAN single point, 7 runs: from 11 s (20 atoms, 36 k-points) to 4.6 min (120 atoms, 1 k-point, spin-polarised, charged cell) on 4 vCPUs, summing to 12 min.", "Our DFT code, HSE06 single point with band energies (20 atoms, 24 k-points, bands at 2 k-points): 54 s on 16 vCPUs (AMD EPYC).", "Our DFT code, r²SCAN single point with band energies (20 atoms, 135 k-points, bands at 4 k-points): 18 s on 4 vCPUs (AMD EPYC).", "Our DFT code, r²SCAN DFPT Γ-point phonons, permittivity and Born charges with their ground state (20 atoms, 36 k-points, further k-points of its own for the field's response): 48 s on 16 vCPUs (AMD EPYC).", "pydefect, finite-size charge corrections, 21 runs: 2 to 3 s each on 4 vCPUs (AMD EPYC), summing to 54 s.", "Its runs, timed or not, include those on the perfect crystal, and any on an element, but not those behind its hull of competing phases."]}}